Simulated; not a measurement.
{"formula": "Ba2HfSeS3", "space_group": "Immm", "property": "electronic permittivity and Born charges", "method": {"name": "HSE06 perturbation theory, with the ions held, on the structure from r²SCAN+rVV10", "program": "dft", "known_error": "In our tests of HSE06 on 19 crystals without moments, the electronic permittivity was typically 2% from the measured one, and at worst 35% too low."}, "notes": ["The indices and the reflectance, at normal incidence, hold well below the gap and above the vibrations, and the polarisability is by Clausius and Mossotti's relation. A single permittivity is a mean over directions, and the single index and the reflectance follow from the mean electronic permittivity. The principal indices are listed lowest first, and the birefringence is their spread.", "Tensors have x along a and y in the plane of a and b, and a Born tensor is that of the atom at its site's listed position, with a row for each direction of the field. An element's sites are numbered in the structure's order.", "The structure's stability wasn't tested in HSE06.", "The values leave out spin–orbit coupling."], "caution": "Some of these results are doubtful; see the notes after them.", "values": {"electronic_permittivity": 6.03, "refractive_index": 2.46, "principal_refractive_indices": [2.364, 2.487, 2.511], "birefringence": 0.147, "reflectance_below_the_gap": 0.177, "electronic_polarisability_Å3_per_formula_unit": 29.7, "electronic_permittivity_tensor": [[6.19, 0, 0], [0, 6.31, 0], [0, 0, 5.59]], "born_charges_e": [{"site": "Ba", "mean": 2.74, "tensor": [[2.56, 0, 0], [0, 2.58, 0], [0, 0, 3.07]]}, {"site": "Hf", "mean": 6.58, "tensor": [[7.45, 0, 0], [0, 7.21, 0], [0, 0, 5.07]]}, {"site": "Se", "mean": -3.01, "tensor": [[-2.19, 0, 0], [0, -5.37, 0], [0, 0, -1.49]]}, {"site": "S1", "mean": -3.27, "tensor": [[-6.04, 0, 0], [0, -2.31, 0], [0, 0, -1.47]]}, {"site": "S2", "mean": -2.88, "tensor": [[-2.18, 0, 0], [0, -2.35, 0], [0, 0, -4.12]]}]}, "structure": {"cell": {"a": 4.929, "b": 5.123, "c": 15.747}, "sites": [["Ba", "4i", 0, 0, 0.3562], ["Hf", "2a", 0, 0, 0], ["Se", "2d", 0.5, 0, 0.5], ["S", "2b", 0, 0.5, 0.5], ["S", "4i", 0, 0, 0.1624]], "relaxed_in": "r²SCAN+rVV10", "starting_structure": "a calculated one from the Alexandria database"}, "ground_state": {"method": "r²SCAN+rVV10", "program": "dft", "energy_above_hull_meV_per_atom": 79, "magnetic_order": "none"}, "notes_on_the_results": {"notes": ["Those differ slightly, which adds to the error of any difference between the runs, and can by itself fail a check.", "The field's k-mesh was a little too coarse. So HSE06's response is corrected by two thirds of the change that r²SCAN shows from that mesh to a converged one, since HSE06's electronic permittivity changed by about that share in our tests. Uncorrected, the mean electronic permittivity is 5.87.", "Where the gap without exact exchange is narrow or closed, as it is here, HSE06's electronic permittivity can be far off.", "The remaining notes are on the crystal's structure and ground state.", "At its size, the gap in r²SCAN+rVV10 is typically 20 to 40% too narrow, by our tests, and can be under half the real one."]}, "run_times": {"this_property": ["HSE06 single point (7 atoms, 36 k-points): 23 s on 16 vCPUs (Intel Xeon).", "HSE06 DFPT permittivity and Born charges with their ground state (7 atoms, 36 k-points): 13 min on 16 vCPUs (Intel Xeon).", "r²SCAN DFPT permittivity and Born charges with their ground state (7 atoms, 36 k-points): 2.3 min on 4 vCPUs (Intel Xeon).", "r²SCAN DFPT permittivity and Born charges with their ground state (7 atoms, 144 k-points, 576-point k-mesh for the density and further k-points of its own for the field's response): 96 s on 16 vCPUs (Intel Xeon).", "Together these used 4.0 vCPU-hours."]}}